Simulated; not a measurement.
{"subject": "Segregation of Cu in place of Sc to the coincidence interface of Al3Sc(111) with two sheets of graphene", "series": ["Guests in place of Sc at the coincidence interface of Al3Sc(111) with two sheets of graphene, in which the guest changes", "Cu in place of Sc at the interfaces of Al3Sc (L12), in which the other material or the faces that meet changes"], "method": "Plane-wave PAW r²SCAN+rVV10, at a cutoff of 450 eV, with no spin–orbit coupling, zero-point energy or entropy. The periodic cell has 136 sites and one guest for every 0.87 nm² of the interface, 10.0 Å from its images. Its size is fixed, and its second interface, whose atoms are held, is 15.6 Å away across the Al3Sc. The learned potential PET-MAD proposed forms at the interface from 45 starts. r²SCAN+rVV10 relaxed 8 of those forms, mostly the likeliest to be lowest. The perfect crystal, in a cell of 108 sites, was searched likewise. Throughout, the perfect crystal included, the guest replaces one Sc atom. It may prefer another sort of site, which isn't compared here. A guest beside a vacancy wasn't tried, and a large one may lie lower there. Nor was it tried on the sites of the C or inside that, where it may lie lower. Relaxations ran to 0.015 eV/Å, looser than the program's default, on 4 k-points with a Gaussian smearing of 0.25 eV. Each energy is a single point on 28 k-points, at a smearing of 0.15 eV, with a search for lower electronic states, extrapolated to no smearing. In those the program solves a few k-points and interpolates to the rest, which isn't its default, and the search's trials take a coarser mesh. The other cells' meshes are about as dense. The other methods are such single points on r²SCAN+rVV10's lowest structures, scaled to their own volume of Al3Sc: rev-vdW-DF2 (390 eV, lengths × 1.0035) and RPBE+D4 (390 eV, lengths × 0.9961). Neighbours are an element's atoms up to 1.25 times as far as its nearest. A segregation energy is a form's energy less that of the guest's lowest form in the perfect crystal, so a negative one means that the interface binds it. Whether the guest would dissolve or precipitate isn't tested.", "known_errors": "In our tests on 6 cases at interfaces, twice the area moved the lowest segregation energy by 0.04 eV on average (8% of the mean size, and at most 0.11 eV), and the change in the work of separation by 0.07 eV on average (8% of the mean size, and at most 0.18 eV). Harder searches on other potentials found a form over 0.05 eV lower, in the bulk or at the interface, in none of 20 random cases, and on the faces in 4 of 20. None of those tests had a compound wire or SiO2. ", "lab_check": "Too few measurements could be compared to pass or fail our segregation energies at interfaces. Against the only one, a loosely measured enthalpy at Al's interface with Al₂O₃, r²SCAN bound the guest too weakly, by 57% of the measured size.", "clean_interface": {"method": "r²SCAN+rVV10", "surface_cells_of_wire_and_partner": [3, 16], "angle_between_their_shortest_lattice_vectors_deg": 30.0, "wire_strain_percent": 0, "partner_principal_strains_percent": [1.8, 1.8], "wire_thickness_A": 15.6, "partner_thickness_A": 7.0, "wire_atoms_in_a_full_layer": 12, "wire_atoms_added_at_the_interface": 0, "wires_outer_layers": [{"atoms": 12, "spacing_from_the_partners_first_layer_A": 3.65}], "pairs_across_the_interface": {"Al-C": {"shortest_A": 3.61}, "Sc-C": {"shortest_A": 3.73}}, "work_of_separation_J_m2": 0.34, "work_of_parting_one_layer_within_the_wire_J_m2": 2.62, "found_by": "learned potentials' searches over translations and the number of the wire's formula units, with the lowest forms relaxed in r²SCAN+rVV10. The orientation and termination were chosen, and the interface was kept sharp."}, "in_the_perfect_crystal": [{"form": "in place of Sc", "r²SCAN+rVV10": {"site_without_the_guest": {"neighbours": "12 Al at a mean 2.89 Å", "Voronoi_volume_A3": 17.0}, "guest_off_that_site_A": 0.42, "guest_to_neighbours_A": {"Al": [2.58, 2.58, 2.59, 2.59, 2.82, 2.83, 2.84, 2.85, 3.11, 3.11, 3.11, 3.13]}, "guest_Voronoi_volume_A3": 15.8, "largest_move_of_the_host_A": 0.09, "guest_Bader_charge_e": -0.83}}], "at_the_interface": [{"form": "in place of Sc, 1.9 Å from the plane", "such_places_per_nm2": 1.16, "r²SCAN+rVV10": {"site_without_the_guest": {"neighbours": "9 Al at a mean 2.88 Å and 10 C at a mean 4.28 Å", "Voronoi_volume_A3": 20.9}, "guest_off_that_site_A": 0.4, "guest_to_neighbours_A": {"Al": [2.56, 2.56, 2.61, 2.62, 2.79, 2.85, 2.86]}, "guest_Voronoi_volume_A3": 19.6, "largest_move_of_the_host_A": 0.14, "guest_Bader_charge_e": -0.95, "segregation_energy_eV": -0.61}}, {"form": "in place of Sc, 1.9 Å from the plane", "such_places_per_nm2": 1.16, "r²SCAN+rVV10": {"site_without_the_guest": {"neighbours": "9 Al at a mean 2.88 Å and 10 C at a mean 4.28 Å", "Voronoi_volume_A3": 20.9}, "guest_to_neighbours_A": {"Al": [2.58, 2.6, 2.68, 2.71, 2.73, 2.83, 2.89, 3.05, 3.09]}, "guest_Voronoi_volume_A3": 19.6, "largest_move_of_the_host_A": 0.17, "guest_Bader_charge_e": -0.78, "segregation_energy_eV": -0.61}}, {"form": "in place of Sc, 1.9 Å from the plane (the roomiest site)", "such_places_per_nm2": 1.16, "r²SCAN+rVV10": {"site_without_the_guest": {"neighbours": "9 Al at a mean 2.88 Å", "Voronoi_volume_A3": 20.9}, "guest_off_that_site_A": 0.42, "guest_to_neighbours_A": {"Al": [2.55, 2.56, 2.6, 2.61, 2.79, 2.86, 2.86]}, "guest_Voronoi_volume_A3": 19.7, "largest_move_of_the_host_A": 0.15, "guest_Bader_charge_e": -0.99, "segregation_energy_eV": -0.59}}, {"form": "in place of Sc, 4.3 Å from the plane (the tightest site)", "such_places_per_nm2": 3.47, "r²SCAN+rVV10": {"site_without_the_guest": {"neighbours": "12 Al at a mean 2.92 Å", "Voronoi_volume_A3": 17.5}, "guest_to_neighbours_A": {"Al": [2.76, 2.76, 2.78, 2.8, 2.8, 2.82, 2.82, 2.84, 2.84, 2.91, 2.92, 2.93]}, "guest_Voronoi_volume_A3": 16.0, "largest_move_of_the_host_A": 0.19, "guest_Bader_charge_e": -0.54, "segregation_energy_eV": -0.51}}], "lowest_form": {"segregation_energy_eV": {"r²SCAN+rVV10": -0.61, "rev-vdW-DF2": -0.5, "RPBE+D4": -0.34}, "agreement": "The methods agree on the sign. In r²SCAN+rVV10, rev-vdW-DF2 and RPBE+D4 the interface binds the guest. They span 0.27 eV, or 44% of the largest."}, "cohesion": {"method": "The cell is parted between its two materials by 13 Å of vacuum, with a dipole correction, and relaxed. The change in the work of separation is the guest's energy on the faces less that in its lowest form at the interface (Rice and Wang's measure), so a positive one strengthens it and a negative one embrittles it. This is ideal brittle parting, with no plasticity, and it matters only as far as the guest gathers there. r²SCAN+rVV10 relaxed 3 of the potential's forms on the faces. The two materials stay joined at the cell's second interface.", "lab_check": "This sort missed its lab check, of the sign of a guest's effect on adhesion. With the guest in the lowest form that counted on either face, r²SCAN (in some cases r²SCAN+rVV10) had the right sign in 12 of 13 cases where it lowers a measured adhesion, and in 6 of 11 where it raises one (3 of 11 before we found values on oxides' faces unsound, and stopped counting them). With the guest kept on the wire's face those were 9 of 13 and 9 of 11. Most of the measurements are loose, and a bare face can be far more reactive than a real one.", "with_the_guest_on_the_face_of_the_wire": {"form": "in place of Sc, 0.4 Å beneath the outermost plane of the face of Al3Sc, though open to the vacuum", "r²SCAN+rVV10": {"site_without_the_guest": {"neighbours": "9 Al at a mean 2.87 Å"}, "guest_off_that_site_A": 0.4, "guest_to_neighbours_A": {"Al": [2.55, 2.55, 2.61, 2.62, 2.78, 2.86, 2.87]}, "largest_move_of_the_host_A": 0.13, "guest_Bader_charge_e": -0.98, "change_in_work_function_eV": -0.05, "segregation_energy_eV": -0.6}, "change_in_work_of_separation_eV_per_guest": {"r²SCAN+rVV10": 0.01, "rev-vdW-DF2": 0.0, "RPBE+D4": 0.0}, "at_this_coverage": {"r²SCAN+rVV10": {"J_m2": 0.0, "percent_of_the_clean_work": 0.5}}, "agreement": "In r²SCAN+rVV10, rev-vdW-DF2 and RPBE+D4 the value is within 0.05 eV of zero."}, "with_the_guest_on_the_face_of_the_other_material": "No form there counted, so there's no value, though that parting may be the easier one."}, "structure": {"about": "The lowest form at the interface, relaxed in r²SCAN+rVV10, in Å, from the guest outwards. The interface is normal to z.", "cell": [[8.655, 4.997, 0.0], [-8.655, 4.997, 0.0], [0.0, 0.0, 22.606]], "atoms": "Cu 0.00 0.00 0.00; Al -1.46 -0.50 -2.05; Al 1.45 -0.50 -2.05; Al 1.47 -2.14 0.34; Al -1.47 -2.14 0.33; Al 0.00 1.97 -1.97; Al 2.82 0.31 0.29; Al -2.83 0.32 0.30; Al -1.41 2.86 0.30; Al 1.41 2.87 0.30; Sc 0.00 -3.03 -2.14; C 0.12 0.39 3.96; C -0.60 -0.86 3.97; Sc 2.92 2.03 -2.14; Sc -2.92 2.02 -2.14; C 1.57 0.39 3.97; C -0.60 1.64 3.97; C 0.13 -2.11 3.97; C -2.04 -0.86 3.97; Al 2.87 -2.96 -2.07; Al -2.87 -2.96 -2.07; Al 0.00 -1.34 -4.46; C 2.29 -0.86 3.97; Al 0.00 -4.69 0.38; C -2.04 1.64 3.97; C 1.57 -2.11 3.98; Al 4.29 -0.50 -2.06; Al -4.29 -0.50 -2.06; Al 4.29 -2.12 0.37; Al -4.29 -2.12 0.37; Al -1.44 1.16 -4.45; Al 1.44 1.16 -4.45; C -2.76 0.39 3.98; C 2.29 1.64 3.97; C 0.12 2.89 3.97; C 1.57 2.89 3.97; C -0.60 -3.36 3.98; C -2.76 -2.11 3.98; Sc -2.88 -1.33 -4.46; Sc 2.89 -1.33 -4.46; C 3.73 -0.86 3.98; C -2.04 -3.36 3.97; C -2.76 2.89 3.98; C 3.73 1.64 3.97; C 2.29 -3.36 3.99; Sc 0.00 3.65 -4.44; C -0.60 4.13 3.98; Sc 5.76 0.36 0.24; Sc -5.76 0.36 0.23; C -4.20 0.39 3.99; C 4.45 0.39 3.97; Al -1.44 -3.83 -4.47; Al 1.44 -3.83 -4.47; C 0.12 -4.61 3.98; C -4.20 -2.11 3.98; Al -4.33 1.16 -4.47; Al 4.33 1.16 -4.47; C 4.45 -2.11 3.98; C -4.92 -0.86 3.99; C -4.92 1.64 3.99; Sc 0.00 0.33 -6.81; C 5.90 0.39 3.96; Al 1.45 -2.17 -6.83; Al -1.44 -2.17 -6.83; C -0.71 -0.93 7.32; C 0.73 -0.93 7.32; Al -2.88 0.33 -6.83; Al -5.77 -1.33 -4.47; Al 2.89 0.33 -6.83; Al 5.78 -1.33 -4.46; C -1.43 0.32 7.32; C 1.45 0.32 7.32; C -0.71 1.56 7.32; C 0.73 1.57 7.32; Al -1.44 2.83 -6.82; Al 1.44 2.83 -6.83; Al 7.23 -0.52 -2.06; Al -7.23 -0.53 -2.06; C -6.37 -0.86 3.98; C 6.62 -0.86 3.97; C -1.43 -2.18 7.33; C 1.45 -2.18 7.33; C -2.88 0.32 7.33; C 2.89 0.32 7.33; C -1.43 2.81 7.33; C 1.45 2.81 7.33; C -0.71 -3.43 7.33; C 0.73 -3.43 7.34; C -7.09 0.39 3.98; C -2.88 -2.18 7.34; C 2.89 -2.18 7.34; C -3.60 -0.93 7.34; C 3.61 -0.93 7.34; Al 0.00 -4.67 -6.83; C -3.60 1.56 7.34; C 3.61 1.57 7.33; C -2.88 2.81 7.33; Al -4.32 -2.17 -6.83; Al 4.33 -2.17 -6.83; C 2.89 2.81 7.34; C -0.71 4.06 7.34; C 0.73 4.06 7.34; Sc -5.77 0.33 -6.82; Sc 5.77 0.33 -6.82; C -5.04 -0.93 7.34; C 5.06 -0.93 7.34; C -5.04 1.56 7.34; C 5.06 1.56 7.34; C -5.76 0.32 7.34; Al -1.41 -0.50 -9.22; Al 1.43 -0.50 -9.22; C 5.78 0.32 7.34; Al 0.01 1.96 -9.22; Sc 0.01 -3.01 -9.16; Sc -2.88 1.99 -9.16; Sc 2.89 1.99 -9.16; Al -2.88 -3.04 -9.22; Al 2.89 -3.04 -9.22; Al -4.34 -0.50 -9.22; Al 4.35 -0.50 -9.22; C -7.20 0.32 7.34; C 7.22 0.32 7.34; Al 0.01 -1.32 10.95; Al -1.41 1.13 10.95; Al 1.42 1.13 10.95; Sc -2.88 -1.35 11.08; Sc 2.89 -1.35 11.08; Sc 0.01 3.65 11.08; Al -1.46 -3.87 10.94; Al 1.47 -3.87 10.94; Al -7.19 -0.50 -9.22; Al 7.20 -0.50 -9.22; Al -4.35 1.14 10.94; Al 4.36 1.14 10.94; Al -5.76 -1.32 10.94; Al 5.78 -1.32 10.94"}, "run_times": ["r²SCAN+rVV10 stresses of the perfect crystal, for its lattice, in the DFT code (4 atoms): 7 s on 16 vCPUs (AMD EPYC).", "relaxations with the learned potential PET-MAD, which propose the guest's sites, 3 runs (108 to 136 atoms): 105 to 200 s each on 16 vCPUs (AMD EPYC, Intel Xeon).", "r²SCAN+rVV10 relaxation, 19 runs (108 to 136 atoms): 120 to 2,003 s each on 8 vCPUs (AMD EPYC, AMD EPYC 9755, Intel Xeon).", "r²SCAN+rVV10 single point, with a search for lower electronic states, in the DFT code, 2 runs (108 atoms): 281 to 282 s each on 8 vCPUs (AMD EPYC, Intel Xeon).", "rev-vdW-DF2 stresses of the perfect crystal, for its lattice, in the DFT code (4 atoms): 7 s on 16 vCPUs (AMD EPYC).", "rev-vdW-DF2 single point, with a search for lower electronic states, in the DFT code, 2 runs (108 atoms): 147 to 153 s each on 8 vCPUs (AMD EPYC).", "RPBE+D4 stresses of the perfect crystal, for its lattice, in the DFT code (4 atoms): 8 s on 16 vCPUs (AMD EPYC).", "RPBE+D4 single point, with a search for lower electronic states, in the DFT code, 2 runs (108 atoms): 73 to 171 s each on 8 vCPUs (AMD EPYC, Intel Xeon).", "r²SCAN+rVV10 single point, with a search for lower electronic states, in the DFT code, 6 runs (136 atoms): 259 to 866 s each on 16 vCPUs (AMD EPYC, Intel Xeon).", "rev-vdW-DF2 single point, with a search for lower electronic states, in the DFT code, 2 runs (136 atoms): 138 to 293 s each on 16 vCPUs (AMD EPYC, Intel Xeon).", "RPBE+D4 single point, with a search for lower electronic states, in the DFT code, 2 runs (136 atoms): 151 to 190 s each on 16 vCPUs (AMD EPYC 9755, Intel Xeon).", "r²SCAN+rVV10 single point, with a search for lower electronic states, in the DFT code, 3 runs (136 atoms): 33 s each on one H100.", "rev-vdW-DF2 single point, with a search for lower electronic states, in the DFT code, 3 runs (136 atoms): 22 to 23 s each on one H100.", "RPBE+D4 single point, with a search for lower electronic states, in the DFT code, 3 runs (136 atoms): 18 to 19 s each on one H100."]}